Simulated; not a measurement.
{"formula": "Ag2MgF4", "space_group": "I4/mmm", "property": "band gap under pressure", "method": {"name": "r²SCAN, from cells of slightly less and more volume with the shape and atoms relaxed, at 0 K", "program": "dft", "known_error": "In our tests of r²SCAN on nine mostly stiff crystals without moments, the gap's dE/d ln V was on average 1.0 eV from the measured one and its dE/dP 7 meV per GPa, though a soft crystal's error per GPa can be many times that."}, "notes": ["The remaining notes are on the crystal's structure and ground state.", "r²SCAN puts Cu's and Ag's filled d levels too high, so such a compound's gap is typically 1 to 2 eV too narrow, and can close."], "caution": "Some of these results are doubtful; see the notes after them.", "structure": {"cell": {"a": 3.872, "c": 12.28}, "sites": [["Ag", "4e", 0, 0, 0.3482], ["Mg", "2a", 0, 0, 0], ["F", "4c", 0, 0.5, 0], ["F", "4e", 0, 0, 0.1616]], "relaxed_in": "r²SCAN", "starting_structure": "a calculated one from the Alexandria database"}, "values": {"gap_slope_with_pressure_meV_per_GPa": -4.0, "gap_slope_with_log_volume_eV": 0.32, "least_direct_gap_slope_with_log_volume_eV": -0.11, "hydrostatic_bulk_modulus_GPa": 80.4}, "ground_state": {"method": "r²SCAN", "program": "dft", "energy_above_hull_meV_per_atom": 37, "band_gap_eV": 1.92, "magnetic_order": "none"}, "notes_on_the_results": {"notes": ["With 2% less and more volume (steps of 0.02 in ln V), and the shape and atoms relaxed, the pressure changes by +1.69 and −1.53 GPa, which is a bulk modulus of 80.4 GPa. Each 1% of volume changes a by 0.38% and c by 0.24%.", "The r²SCAN gap changes by −5 meV when squeezed and by +7 meV when stretched, so dE/d ln V is 0.32 eV and dE/dP is −4.0 meV per GPa.", "The least direct gap changes by +3 meV when squeezed and by −1 meV when stretched, so its dE/d ln V is −0.11 eV and its dE/dP is 1.3 meV per GPa. The two sides differ, so that slope is rough.", "A slope of under 1 eV in the volume is within the method's error, so even its sign is unsure."]}, "run_times": {"this_property": ["r²SCAN relaxation in a fixed cell, 5 runs (7 atoms, 400 k-points): from 8 s (1 step) to 12 s (4 steps) on 4 vCPUs (AMD EPYC), summing to 49 s.", "r²SCAN single point with band energies, 3 runs (7 atoms, 100 k-points, bands at 51 k-points): 6 to 7 s each on 4 vCPUs (AMD EPYC), summing to 19 s.", "Together these used 4.5 vCPU-minutes."]}}